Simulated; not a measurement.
{"formula": "SrPt4Bi", "space_group": "F-43m", "property": "electric field gradients and quadrupole couplings", "method": {"name": "r²SCAN", "program": "dft", "known_error": "These runs use's own PAW data, which differ from the ground state's."}, "notes": ["The gradients are for atoms at rest. Vzz is the tensor's principal value of largest size.", "Spin–orbit coupling is left out, which can move the gradients at and beside Pt and Bi. In our tests it moved some heavy elements' by next to nothing, and Bi's in Bi₂Se₃ by over half.", "We haven't compared a gradient at Pt with measurement, so the known error doesn't cover it."], "caution": "The crystal's structure or ground state is in some doubt; see the notes after the results.", "values": {"sites": {"Sr": {"Vzz_1e21_V_per_m2": 0.0}, "Pt": {"Vzz_1e21_V_per_m2": -23.4, "asymmetry": 0.0, "Vzz_axis": "along ⟨111⟩"}, "Bi": {"Vzz_1e21_V_per_m2": 0.0}}}, "structure": {"cell": {"a": 7.755}, "sites": [["Sr", "4a", 0, 0, 0], ["Pt", "16e", 0.6248, 0.6248, 0.6248], ["Bi", "4c", 0.25, 0.25, 0.25]], "relaxed_in": "r²SCAN", "starting_structure": "a calculated one from the Alexandria database"}, "ground_state": {"method": "r²SCAN", "program": "dft", "energy_above_hull_meV_per_atom": 101, "magnetic_order": "none"}, "notes_on_the_results": {"notes": ["Among the atoms of Pt, Vzz lies along 4 different directions.", "By Löwdin's projections in the DFT code, Pt's d orbitals hold 9.01 electrons, and dxy + dx²−y² − (dxz + dyz)/2 − dz² is +0.14, with z along the axis of Vzz. These counts move charge from anions to cations, so they compare only between sites with like neighbours, and to about 0.03 electron. A positive imbalance makes Vzz more positive, but uneven p orbitals, which aren't counted, often outweigh it.", "The gradient at Pt is what is left of large parts that cancel.", "The remaining notes are on the crystal's structure and ground state.", "Spin–orbit coupling takes the ground state's density of states at the Fermi level from 0.78 to 0.57 per eV per atom. So large a change may come from a sharp peak, and is then unreliable."]}, "run_times": {"this_property": ["r²SCAN single point with electric field gradients (6 atoms, 15×15×15 k-mesh): 82 s on 4 vCPUs (Intel Xeon).", "r²SCAN single point with electric field gradients on a coarser k-mesh as a check (6 atoms, 12×12×12 k-mesh): 15 s on 4 vCPUs (Intel Xeon).", "r²SCAN single point (6 atoms, 9×9×9 k-mesh): 15 s on 4 vCPUs (Intel Xeon).", "Together these used 7.5 vCPU-minutes."]}}